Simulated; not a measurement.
{"formula": "SrHo2O4", "space_group": "Pnma", "property": "band gap under pressure", "method": {"name": "r²SCAN, from cells of slightly less and more volume with the shape and atoms relaxed, at 0 K", "program": "our DFT code", "known_error": "In our tests of r²SCAN on nine mostly stiff crystals without moments, the gap's dE/d ln V was on average 1.0 eV from the measured one and its dE/dP 7 meV per GPa, though a soft crystal's error per GPa can be many times that; none of those tests used our PAW files with 4f in the core."}, "notes": ["With 4f held in the core, the band edges are those of the other electrons, and the real crystal may have a 4f level between them.", "The remaining notes are on the crystal's structure and ground state.", "Ho is calculated as trivalent, with its 4f electrons held in the core, so their moment and levels are left out. Its PAW file is pslibrary's, regenerated with an added f projector that was set by agreement with VASP.", "The gap in r²SCAN is usually too narrow, but the 4f levels that are left out, above all Pr's and Tb's, can really lie inside a wide gap, and make the real one narrower still."], "caution": "Some of these results are doubtful; see the notes after them.", "structure": {"cell": {"a": 10.026, "b": 3.387, "c": 11.854}, "sites": [["Sr", "4c", 0.2474, 0.25, 0.1499], ["Ho", "4c", 0.0768, 0.25, 0.3881], ["Ho", "4c", 0.0771, 0.25, 0.8898], ["O", "4c", 0.0743, 0.25, 0.5773], ["O", "4c", 0.2887, 0.25, 0.8264], ["O", "4c", 0.3751, 0.25, 0.5198], ["O", "4c", 0.4847, 0.25, 0.2835]], "relaxed_in": "r²SCAN", "starting_structure": "a calculated one from the Materials Project"}, "values": {"gap_slope_with_pressure_meV_per_GPa": -4.9, "gap_slope_with_log_volume_eV": 0.61, "least_direct_gap_slope_with_log_volume_eV": 0.61, "hydrostatic_bulk_modulus_GPa": 124}, "ground_state": {"method": "r²SCAN", "program": "our DFT code", "energy_above_hull_meV_per_atom": 0, "band_gap_eV": 4.28, "magnetic_order_without_4f_moments": "none"}, "notes_on_the_results": {"notes": ["With 2% less and more volume (steps of 0.02 in ln V), and the shape and atoms relaxed, the pressure changes by +2.53 and −2.41 GPa, which is a bulk modulus of 124 GPa. Each 1% of volume changes a by 0.49%, b by 0.20% and c by 0.31%.", "The r²SCAN gap changes by −14 meV when squeezed and by +10 meV when stretched, so dE/d ln V is 0.61 eV and dE/dP is −4.9 meV per GPa.", "The gap stays direct, so the least direct gap has nearly the same slope.", "A slope of under 1 eV in the volume is within the method's error, so even its sign is unsure."]}, "run_times": {"this_property": ["Our DFT code, r²SCAN relaxation in a fixed cell, 8 runs (28 atoms, 96 k-points): from 25 s (3 steps) to 44 s (4 steps) on 16 vCPUs (AMD EPYC), summing to 4.5 min.", "Our DFT code, r²SCAN single point with band energies, 3 runs (28 atoms, 24 k-points, bands at 36 k-points): 13 to 15 s each on 16 vCPUs (AMD EPYC), summing to 42 s.", "Together these used 82 vCPU-minutes."]}}